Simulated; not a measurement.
{"series": "Cr adatoms at steps of Ni", "what_changes": "the step", "about": "These values are gathered from the members' own records, and the series may have further members that aren't given here. A pair of members is compared in the methods that have both. The methods disagree on it if two put it in opposite orders, each by more than any stated margin, and it's otherwise too close to tell if one is within that margin. Signs are counted likewise. A percentage is null where the mean size is within the margin. Agreement between methods doesn't show that they're right.", "quantities": [{"quantity": "barrier for hopping along the step's foot, in eV", "methods_and_checks": ["Plane-wave PAW in the DFT code. Sites and paths were searched on a learned potential that was corrected to each member's first method, and were converged in every semilocal one, while any hybrid's values are single points. The steps lie only four to six rows apart, and wider terraces weren't tried. That, the slab's thinness and its k-mesh can each move a small value by a large part of itself. A barrier for hopping is the highest saddle on the lowest route that was found from the adatom's lowest site to a copy of it, less that site's energy. Against 5 measured barriers along steps, r²SCAN+rVV10's median error is 35% (0.27 eV), and against 10 measured Ehrlich–Schwoebel barriers it is 0.15 eV (120% of their mean size), with 0.68 eV the worst. PBEsol's are 39% and 136%, and RPBE's 30% and 98%. Always guessing the median measured value would err by 18% and 0.05 eV (44%), so both miss our marks. It was noticed afterwards that one measured descent probably counts from a trap at the step's brink. Counted so, r²SCAN+rVV10's median error falls to 0.10 eV (85%), which still misses. Real steps have kinks, at which descent can be easier."], "members": [{"member": "a B step (with a triangular microfacet) of Ni(111)", "RPBE": 0.223, "r²SCAN+rVV10": 0.21}, {"member": "a close-packed step of Ni(100)", "RPBE": 0.264, "r²SCAN+rVV10": 0.249}, {"member": "an A step (with a square microfacet) of Ni(111)", "RPBE": 0.237, "r²SCAN+rVV10": 0.24}], "agreement": {"margin": 0.02, "r²SCAN+rVV10 against RPBE": {"on_each_member's_sign": {"agree": 3, "disagree": 0}, "on_each_pair's_order": {"agree": 1, "disagree": 0, "too_close_to_tell": 2}, "mean_difference": -0.00833, "mean_absolute_difference_as_percent_of_the_mean_size": 4.3, "mean_absolute_difference_in_changes_between_members_as_percent_of_their_mean_size": 43.9}}}, {"quantity": "Ehrlich–Schwoebel barrier, by a hop, in eV", "methods_and_checks": ["Plane-wave PAW in the DFT code. Sites and paths were searched on a learned potential that was corrected to each member's first method, and were converged in every semilocal one, while any hybrid's values are single points. The steps lie only four to six rows apart, and wider terraces weren't tried. That, the slab's thinness and its k-mesh can each move a small value by a large part of itself. An Ehrlich–Schwoebel barrier is the descent's saddle less that of the terrace's hop. Against 5 measured barriers along steps, r²SCAN+rVV10's median error is 35% (0.27 eV), and against 10 measured Ehrlich–Schwoebel barriers it is 0.15 eV (120% of their mean size), with 0.68 eV the worst. PBEsol's are 39% and 136%, and RPBE's 30% and 98%. Always guessing the median measured value would err by 18% and 0.05 eV (44%), so both miss our marks. It was noticed afterwards that one measured descent probably counts from a trap at the step's brink. Counted so, r²SCAN+rVV10's median error falls to 0.10 eV (85%), which still misses. Real steps have kinks, at which descent can be easier."], "members": [{"member": "a B step (with a triangular microfacet) of Ni(111)", "RPBE": 0.567, "r²SCAN+rVV10": 0.612}, {"member": "a close-packed step of Ni(100)", "RPBE": 0.328, "r²SCAN+rVV10": 0.547}, {"member": "an A step (with a square microfacet) of Ni(111)", "RPBE": 0.49, "r²SCAN+rVV10": 0.566}], "agreement": {"margin": 0.02, "r²SCAN+rVV10 against RPBE": {"on_each_member's_sign": {"agree": 3, "disagree": 0}, "on_each_pair's_order": {"agree": 2, "disagree": 0, "too_close_to_tell": 1}, "mean_difference": 0.113, "mean_absolute_difference_as_percent_of_the_mean_size": 24.5, "mean_absolute_difference_in_changes_between_members_as_percent_of_their_mean_size": 72.8}}}, {"quantity": "Ehrlich–Schwoebel barrier, by exchange, in eV", "methods_and_checks": ["Plane-wave PAW in the DFT code. Sites and paths were searched on a learned potential that was corrected to each member's first method, and were converged in every semilocal one, while any hybrid's values are single points. The steps lie only four to six rows apart, and wider terraces weren't tried. That, the slab's thinness and its k-mesh can each move a small value by a large part of itself. An Ehrlich–Schwoebel barrier is the descent's saddle less that of the terrace's hop. Against 5 measured barriers along steps, r²SCAN+rVV10's median error is 35% (0.27 eV), and against 10 measured Ehrlich–Schwoebel barriers it is 0.15 eV (120% of their mean size), with 0.68 eV the worst. PBEsol's are 39% and 136%, and RPBE's 30% and 98%. Always guessing the median measured value would err by 18% and 0.05 eV (44%), so both miss our marks. It was noticed afterwards that one measured descent probably counts from a trap at the step's brink. Counted so, r²SCAN+rVV10's median error falls to 0.10 eV (85%), which still misses. Real steps have kinks, at which descent can be easier."], "members": [{"member": "a B step (with a triangular microfacet) of Ni(111)", "RPBE": 0.369, "r²SCAN+rVV10": 0.554}, {"member": "a close-packed step of Ni(100)", "RPBE": 0.336, "r²SCAN+rVV10": 0.63}, {"member": "an A step (with a square microfacet) of Ni(111)", "RPBE": 0.517, "r²SCAN+rVV10": 0.766}], "agreement": {"margin": 0.02, "r²SCAN+rVV10 against RPBE": {"on_each_member's_sign": {"agree": 3, "disagree": 0}, "on_each_pair's_order": {"agree": 2, "disagree": 1}, "mean_difference": 0.243, "mean_absolute_difference_as_percent_of_the_mean_size": 59.6, "mean_absolute_difference_in_changes_between_members_as_percent_of_their_mean_size": 60.2}}}, {"quantity": "energy at the step's foot, from the terrace, in eV", "methods_and_checks": ["Plane-wave PAW in the DFT code. Sites and paths were searched on a learned potential that was corrected to each member's first method, and were converged in every semilocal one, while any hybrid's values are single points. The steps lie only four to six rows apart, and wider terraces weren't tried. That, the slab's thinness and its k-mesh can each move a small value by a large part of itself. It is negative where the step's foot binds the adatom more strongly than the terrace does. It wasn't checked against measurements."], "members": [{"member": "a B step (with a triangular microfacet) of Ni(111)", "RPBE": -0.579, "r²SCAN+rVV10": -0.635}, {"member": "a close-packed step of Ni(100)", "RPBE": -0.444, "r²SCAN+rVV10": -0.431}, {"member": "an A step (with a square microfacet) of Ni(111)", "RPBE": -0.708, "r²SCAN+rVV10": -0.755}], "agreement": {"margin": 0.02, "r²SCAN+rVV10 against RPBE": {"on_each_member's_sign": {"agree": 3, "disagree": 0}, "on_each_pair's_order": {"agree": 3, "disagree": 0}, "mean_difference": -0.03, "mean_absolute_difference_as_percent_of_the_mean_size": 6.7, "mean_absolute_difference_in_changes_between_members_as_percent_of_their_mean_size": 26.1}}}, {"quantity": "adsorption energy at the step's foot, in eV", "methods_and_checks": ["Plane-wave PAW in the DFT code. Sites and paths were searched on a learned potential that was corrected to each member's first method, and were converged in every semilocal one, while any hybrid's values are single points. The steps lie only four to six rows apart, and wider terraces weren't tried. That, the slab's thinness and its k-mesh can each move a small value by a large part of itself. An adsorption energy is from the clean slab and the free atom, and is negative where the atom binds. Against 26 measured adsorption energies of metal atoms, nearly all on metals, r²SCAN+rVV10's median error is 26% (0.53 eV; always guessing the measured median gives 15%), and it binds too strongly in 21. That misses our mark of 10%."], "members": [{"member": "a B step (with a triangular microfacet) of Ni(111)", "RPBE": -2.91, "r²SCAN+rVV10": -3.294}, {"member": "a close-packed step of Ni(100)", "RPBE": -3.034, "r²SCAN+rVV10": -3.425}, {"member": "an A step (with a square microfacet) of Ni(111)", "RPBE": -3.036, "r²SCAN+rVV10": -3.476}], "agreement": {"margin": 0.02, "r²SCAN+rVV10 against RPBE": {"on_each_member's_sign": {"agree": 3, "disagree": 0}, "on_each_pair's_order": {"agree": 2, "disagree": 0, "too_close_to_tell": 1}, "mean_difference": -0.405, "mean_absolute_difference_as_percent_of_the_mean_size": 13.5, "mean_absolute_difference_in_changes_between_members_as_percent_of_their_mean_size": 44.4}}}]}